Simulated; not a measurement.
{"formula": "Sr3Cu4Si4", "space_group": "Immm", "property": "plasma frequency and Fermi velocity", "method": {"name": "r²SCAN", "program": "The DFT code and BoltzTraP2 26.3.1", "known_error": "In our tests on 28 metals, its plasma frequencies missed the measured ones by 13% in the median and were mostly too high, most of all in the magnets Fe and FeSn, at 1.7 and 2.6 times the measured."}, "notes": ["BoltzTraP2 interpolated the bands from 3338 irreducible k-points. The sums over the Fermi surface are at 300 K, without spin–orbit coupling. The plasma frequency is Drude's, unscreened. All electrons are taken to have one mean free path λ, which isn't calculated. Correlations that make electrons heavier are left out."], "structure": {"cell": {"a": 4.201, "b": 4.368, "c": 23.906}, "sites": [["Sr", "2a", 0, 0, 0], ["Sr", "4j", 0.5, 0, 0.1503], ["Cu", "4i", 0, 0, 0.2493], ["Cu", "4j", 0.5, 0, 0.401], ["Si", "4i", 0, 0, 0.4501], ["Si", "4j", 0.5, 0, 0.2999]], "relaxed_in": "r²SCAN", "starting_structure": "a calculated one from the Alexandria database"}, "values": {"plasma_frequency_eV": 3.89, "rms_fermi_velocity_1e5_m_per_s": 5.25, "resistivity_times_mean_free_path_1e-16_ohm_m2": 17.7, "lowest_plasma_frequency_eV": 3.14, "highest_plasma_frequency_eV": 4.51, "resistivity_times_mean_free_path_along_best_axis_1e-16_ohm_m2": 13.9, "resistivity_times_mean_free_path_along_worst_axis_1e-16_ohm_m2": 29.8}, "ground_state": {"method": "r²SCAN", "program": "dft", "energy_above_hull_meV_per_atom": 42, "magnetic_order": "none"}, "notes_on_the_results": {"notes": ["The plasma frequency is 4.51 eV along a, 3.90 along b and 3.14 along c, with a root mean square of 3.89. On their own k-mesh, these sums have 0.42 states per eV and atom at the Fermi level.", "The resistivity times λ is 13.9 × 10⁻¹⁶ Ω m² along a, 15.7 along b and 29.8 along c, with a harmonic mean of 17.7."]}, "run_times": {"this_property": ["r²SCAN single point with band energies, 11 runs (11 atoms, 200 k-points): from 10 s (bands at 82 k-points) to 33 s (bands at 1,113 k-points) on 16 vCPUs, summing to 4.1 min.", "BoltzTraP2, band interpolation and Boltzmann transport, 4 runs (11 atoms, 7 bands): from 3 s (82 irreducible k-points) to 11 s (1,208 irreducible k-points) on 4 vCPUs (AMD EPYC), summing to 24 s.", "BoltzTraP2, band interpolation and Boltzmann transport (11 atoms, 7 bands, 3,338 irreducible k-points): 34 s on 32 vCPUs (Intel Xeon).", "Together these used 85 vCPU-minutes."]}}